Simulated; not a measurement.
{"molecule": "LaH(NMe2)2", "what": "The cross section and rate for the ionisation of bis(dimethylamido)hydridolanthanum by electrons, with its polarisability, in the gas", "formula": "C4H13LaN2", "ligands": {"NMe2": "dimethylamido"}, "about": "Each species is calculated as one molecule in vacuum, in its lowest form found. Molecules are chosen to fill series, and some have never been made.", "series": ["The ions of MH(NMe2)2, in the gas", "The ions of La(NMe2)2X, in the gas", "The ions of LaHX2, in the gas", "The ions of LaH₃₋ₙ(NMe2)ₙ, in the gas"], "method": {"structure": "The lowest form found of the neutral, a singlet, from starts that the learned potential OrbMol-v2 proposed. It was relaxed in ωB97X-D3(BJ), in PySCF.", "cross_section": "The binary-encounter-Bethe (BEB) model of Kim and Rudd (Phys. Rev. A 50, 3954), a formula with no fitted constant, on the binding and kinetic energies of Hartree–Fock orbitals from PySCF 2.15.1. Those are in def2-TZVP. The level with the largest share (70%) of the orbital that ωB97X-D3(BJ)'s ion lacks is moved to ωB97M-V's vertical ionisation energy, as is any that lies above that, and the others keep Hartree–Fock's energies, which are often too deep. The rates depend strongly on those levels, so they're rougher than the peak. It's the total over all the ions that a collision gives, but leaves out excitation followed by autoionisation. Orbitals of like energies are listed together. Atoms beyond Ne have that basis uncontracted, and SBKJC core potentials, after Huo and Kim (Chem. Phys. Lett. 319, 576). Ionisation from those cores is left out.", "on_G₀W₀'s_levels": "The same sum, on ωB97X-D3(BJ)'s orbitals in that basis, with their binding energies from PySCF's G₀W₀ (density-fitted, by analytic continuation), and with no level moved. Each estimates a band of the photoelectron spectrum, without spin–orbit coupling, though beyond about 20 eV a real band often breaks up into satellites. Levels that DFT puts deeper than 40 eV only keep DFT's energies, and are marked so. A level's make-up is Löwdin's, in the free atoms' orbitals.", "dipole_and_polarisability": "ωB97M-V without its VV10 term, in PySCF, with all electrons in x2c-TZVPPall and diffuse functions. The polarisability is the electronic part alone, from the dipole in small static fields."}, "checks_against_measurements": ["On 1 measured peak cross section of a transition metal's compound, BEB on Hartree–Fock's levels is off by 0.30 Å² (2.0%), but that is too few to judge. BEB on G₀W₀'s levels is off by 9.7%.", "The rates, and the cross sections away from the peak, aren't checked.", "On 23 measured first photoelectron bands of transition metals' compounds (mostly closed shells), G₀W₀ is off by a mean of 0.25 eV (2.6%) and at most 0.7 eV, which passes the limit of 5% that was set beforehand. Their deeper levels aren't checked.", "On 16 measured polarisabilities (of hydrides, halides, three metallocenes and OsO4), ωB97M-V is off by a mean of 0.31 Å³ (3.6%), which passes the limit of 6% that was set beforehand, as do its trends. It had no case like this one, so this counts as unchecked."], "vertical_ionisation_energy_eV": {"ωB97M-V": 7.61, "PBE0-D3(BJ)": 7.16, "r²SCAN-D4": 6.91, "B2GP-PLYP-D3(BJ)": 7.58, "CCSD(T)": 7.63}, "Hartree–Fock_orbitals_[binding_eV,kinetic_eV,electrons]": [[8.6, 38.6, 2, "moved to the ionisation energy"], [8.9, 14.3, 2], [8.9, 37.0, 2], [11.3, 42.0, 4], [13.6, 33.7, 4], [14.4, 27.1, 4], [15.9, 33.3, 4], [16.3, 26.4, 6], [16.7, 27.0, 2], [21.7, 39.2, 4], [25.5, 36.4, 4], [27.3, 24.5, 4], [27.3, 27.4, 2], [31.8, 44.1, 4], [48.0, 17.0, 2], [305.9, 436.0, 8], [421.8, 601.9, 4]], "BEB_cross_section_Å²": {"8 eV": 0.0855, "10 eV": 1.01, "12 eV": 2.4, "15 eV": 4.7, "20 eV": 9.25, "30 eV": 15.6, "50 eV": 21.0, "70 eV": 22.0, "100 eV": 21.3, "200 eV": 16.7, "500 eV": 9.72, "1000 eV": 5.87}, "its_peak": {"eV": 72, "Å²": 22.0}, "BEB_rate_coefficient_for_Maxwellian_electrons_m³_per_s": {"kT = 2 eV": {"value": 1.2e-15, "with_the_methods'_highest_and_lowest_ionisation_energies": [1.2e-15, 1.6e-15]}, "kT = 3 eV": {"value": 7.3e-15, "with_the_methods'_highest_and_lowest_ionisation_energies": [7.2e-15, 8.4e-15]}, "kT = 5 eV": {"value": 3.7e-14, "with_the_methods'_highest_and_lowest_ionisation_energies": [3.7e-14, 4.1e-14]}, "kT = 10 eV": {"value": 1.7e-13, "with_the_methods'_highest_and_lowest_ionisation_energies": [1.7e-13, 1.7e-13]}}, "on_G₀W₀'s_levels": {"G₀W₀_levels_[binding_eV,kinetic_eV,electrons,make-up]": [[7.7, 39.5, 2, "71% N 2p"], [8.1, 37.7, 2, "64% N 2p"], [8.2, 14.4, 2, "65% H 1s, 21% La 5d"], [10.1, 43.3, 4, "49% N 2p"], [12.8, 34.2, 4, "52% C 2p, 32% H 1s"], [13.6, 27.8, 4, "59% C 2p, 38% H 1s"], [14.7, 34.4, 4, "49% C 2p, 26% N 2p"], [15.1, 26.7, 6, "53% C 2p, 26% H 1s"], [15.4, 27.2, 2, "50% C 2p, 25% H 1s"], [19.4, 40.4, 4, "32% H 1s, 25% C 2p"], [22.5, 37.7, 4, "47% C 2s, 32% H 1s"], [24.5, 30.6, 2, "64% La 5p"], [24.9, 25.2, 4, "92% La 5p"], [27.0, 42.3, 4, "38% N 2s, 22% C 2s"], [43.2, 17.2, 2, "96% La 5s", "DFT's"], [279.9, 435.6, 8, "99% C 1s", "DFT's"], [390.8, 601.4, 4, "100% N 1s", "DFT's"]], "BEB_cross_section_Å²": {"8 eV": 0.0543, "10 eV": 1.46, "12 eV": 3.25, "15 eV": 6.03, "20 eV": 11.4, "30 eV": 18.6, "50 eV": 24.2, "70 eV": 25.0, "100 eV": 24.0, "200 eV": 18.6, "500 eV": 10.7, "1000 eV": 6.45}, "its_peak": {"eV": 68, "Å²": 25.0}, "BEB_rate_coefficient_for_Maxwellian_electrons_m³_per_s": {"kT = 2 eV": 1.7e-15, "kT = 3 eV": 9.6e-15, "kT = 5 eV": 4.7e-14, "kT = 10 eV": 2e-13}, "agreement": "Its first level, at 7.73 eV, is 2% above ωB97M-V's vertical ionisation energy. Its peak is 14% above that on Hartree–Fock's levels, and its rate at kT = 3 eV is 32% above theirs."}, "in_ωB97M-V": {"dipole_moment_D": 2.5, "mean_polarisability_Å³": 19.2}, "atoms_in_ωB97X-D3(BJ)_Å": "La 0.000 0.000 0.000; H 1.907 0.966 -0.481; C -3.189 0.027 -1.259; N -1.799 0.409 -1.332; C -1.503 1.252 -2.470; H -3.368 -0.608 -0.373; H -3.867 0.903 -1.177; H -3.518 -0.550 -2.148; H -0.427 1.531 -2.478; H -2.074 2.204 -2.463; H -1.710 0.756 -3.441; C 0.949 -0.939 2.856; N -0.246 -0.974 2.041; C -1.365 -1.598 2.707; H 1.777 -0.439 2.309; H 1.315 -1.950 3.131; H 0.811 -0.375 3.802; H -1.162 -2.655 2.980; H -2.254 -1.596 2.049; H -1.649 -1.074 3.643", "run_times": ["ωB97X-D3(BJ) relaxations of a neutral species, with its vibrations, and its single points in four functionals and with spin–orbit coupling, and its ions at that structure, its Hartree–Fock orbitals and its dipole in small fields, in PySCF (20 atoms): 1,331 s on 8 vCPUs (AMD EPYC).", "ωB97X-D3(BJ) single points of a neutral and its cation, with the neutral's Hartree–Fock orbitals and G0W0 levels, in PySCF (20 atoms): 150 s on 8 vCPUs (Intel Xeon)."]}